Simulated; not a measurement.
{"formula": "Ba4InO", "space_group": "I4_1/a", "property": "magnetic ground state among collinear orders", "method": {"name": "r²SCAN", "program": "dft", "known_error": "On metals with no moment on V to Ni or in an f shell in our tests, it told rightly whether a magnet has a net moment or is an antiferromagnet in 4 of 7, gave moments to 7 of 18 that have no magnetic order, and made weak magnets' moments several times too large. Its competing phases and elements may have used any of our builds. Put on one zero, their energies agreed within 0.13 meV per atom in nine of ten, but about one magnetic run in fifty ended in another state."}, "notes": ["The moments are spins alone, and a site's is that within a sphere whose radius is about 0.4 of its atom's shortest bond.", "The polarisation is averaged over about 0.1 eV.", "r²SCAN can give a metal moments that are too large, or that the real one lacks, and can choose the wrong order."], "caution": "Some of these results are doubtful; see the notes after them.", "values": {"magnetic_order": "ferromagnetic", "kind_of_order_is_decided_in_this_method": false, "net_moment_μB_per_formula_unit": 0.92, "magnetisation_T": 0.04, "site_moments_μB": {"In": -0.13}, "spin_polarisation_at_fermi_level_percent": 90, "list_of_orders": [{"order": "parallel spins", "energy_meV_per_magnetic_atom": 0}, {"order": "no moments", "energy_meV_per_magnetic_atom": 80}]}, "structure": {"origin_choice": 2, "cell": {"a": 7.616, "c": 18.415}, "sites": [["Ba", "16f", 0.1312, 0.0042, 0.3044], ["In", "4a", 0, 0.25, 0.125], ["O", "4b", 0, 0.25, 0.625]], "relaxed_in": "r²SCAN", "starting_structure": "a calculated one from the Alexandria database"}, "ground_state": {"method": "r²SCAN", "program": "dft", "energy_above_hull_meV_per_atom": 82}, "notes_on_the_results": {"notes": ["A rougher run with slight opposed spins ended close enough in energy to parallel spins that those may not be the lowest, so the kind of order isn't decided.", "By their coarse meshes of k-points, the list's energies can be several meV off.", "Another structure of this formula, one from Alexandria in space group Cmcm, lies 53 meV per atom below the crystal.", "This is the lowest state found from four collinear starts. The list's distances and energies, per In, are from rougher runs with fewer k-points, on the structure relaxed from parallel spins. With the two compared states relaxed and with the full k-points, the best other state lies 92 meV per In higher. Most of the moment lies outside the spheres of the atoms that count as magnetic, so these energies aren't couplings between those atoms' spins. One rougher run, whose opposed spins are slight within the atomic spheres, ended 16.9 meV per In above parallel spins, and isn't counted among the other states. So parallel spins may lead by less or not at all."]}}